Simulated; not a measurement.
{"formula": "Sr2SnO4", "space_group": "P4_2/ncm", "property": "large polarons", "method": {"name": "r²SCAN, by Fröhlich's model and Feynman's solution of it, from the band masses, the Born charges and the vibrations at Γ", "program": "dft", "known_error": "In our tests on six simple semiconductors and halides, the electrons' coupling lay within 20% of the value that follows from measurements in five (listed by Devreese, arXiv:cond-mat/0004497) and was half of it in CuCl (whose measured phonon we took from memory), and holes, edges of d or f bands and compounds of Pb, Bi or Po weren't tested."}, "notes": ["Spin–orbit coupling is left out. Where the edge is made of the p, d or f levels of Sn, it can change a mass severalfold, and the other values change with the mass.", "Masses are in electron masses, at the polar phonons' energy from each band edge, and α is the Fröhlich coupling. The model leaves out short-range forces, which can trap a carrier whatever its α.", "The remaining notes are on the crystal's structure and ground state.", "The gap in r²SCAN is typically 20 to 30% too narrow, by our tests."], "structure": {"origin_choice": 2, "cell": {"a": 5.772, "c": 12.501}, "sites": [["Sr", "8i", 0.0117, 0.0117, 0.1468], ["Sn", "4c", 0, 0, 0.5], ["O", "4a", 0.75, 0.25, 0], ["O", "4e", 0.25, 0.25, 0.4752], ["O", "8i", 0.0365, 0.0365, 0.6628]], "relaxed_in": "r²SCAN", "starting_structure": "a calculated one from the Materials Project"}, "values": {"electron_frohlich_coupling": 2.03, "electron_polaron_binding_meV": 120, "electron_polaron_mass_m_e": 0.59, "hole_frohlich_coupling": 5.05, "hole_polaron_binding_meV": 313, "hole_polaron_mass_m_e": null, "mean_longitudinal_polar_phonon_meV": 57}, "ground_state": {"method": "r²SCAN", "program": "dft", "energy_above_hull_meV_per_atom": 0, "magnetic_order": "none"}, "notes_on_the_results": {"notes": ["ε∞ is 3.64 and ε₀ is 14.4, and 1/ε∞ − 1/ε₀, as a mean over directions, is 0.205. The longitudinal polar modes that screen most lie between 34 and 91 meV.", "Electrons, at Γ: the conductivity mass is 0.40, and α uses ⟨√m⟩² = 0.40. Summed over the polar modes, α is 2.03, and with a mean phonon of 57 meV the length √(ħ/2mω) is 12.8 Å. The polaron is bound by 120 meV, and its mass is 0.59.", "Holes, at Γ: the conductivity mass is 2.1, and α uses ⟨√m⟩² = 2.4. Summed over the polar modes, α is 5.05, and with a mean phonon of 57 meV the length √(ħ/2mω) is 5.2 Å. The polaron is bound by 313 meV, and its mass is 14. With the band's anisotropy, the coupling is taken to add to the polaron's mass as α = 5.98 would in a round band. By direction and band, the masses run from about 1.0 to 4.2 or more, so one mass stands for them only roughly. The polaron's mass counts as no value, since at so strong a coupling it rises steeply with any error in α, and the carrier may trap itself. Another valley, 0.06 eV further from the gap, is left out."]}, "run_times": {"this_property": ["r²SCAN DFPT Γ-point phonons, permittivity and Born charges with their ground state (28 atoms, 32 k-points, 128-point k-mesh for the field's response in a reduced basis): 9.7 min on 16 vCPUs (AMD EPYC).", "r²SCAN single point with band energies (28 atoms, 32 k-points, bands at 49 k-points): 12 s on 16 vCPUs (AMD EPYC).", "r²SCAN single point with band energies, 3 runs (28 atoms, 32 k-points): from 13 s to 25 s (both of those: bands at 10 k-points) on 4 vCPUs, summing to 52 s.", "Together these used 2.7 vCPU-hours."]}}